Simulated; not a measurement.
{"formula": "LiCaCeCl6", "space_group": "P-31c", "property": "refractive index and optical absorption", "method": {"name": "r²SCAN+U by independent particles, moved to HSE06's gap, without excitons, local fields, phonons or spin–orbit coupling", "program": "dft", "known_error": "We have no test on magnets, and in our tests on 54 other crystals with direct gaps over 1.2 eV, it missed the refractive index measured below the gap by 3% on average."}, "notes": ["Spin–orbit coupling, which is left out, splits a partly filled f shell, and may change the gap and this spectrum markedly.", "The onsets share the error of HSE06's gap. We have no test on such magnets, and in our tests on 44 magnetic insulators of 3d metals HSE06 missed the measured gap by 0.7 eV on average.", "The remaining notes are on the crystal's structure and ground state.", "In our tests on UO₂, CeO₂ and CeF₃, the gap in r²SCAN+U was about 1 to 3 eV too narrow (against the measured gaps in Chen and Kaltsoyannis, J. Phys. Chem. C 126, 11426, 2022; Lukens et al., Chemical Science, 2023; and Itoh et al., Journal of Luminescence, 2009).", "r²SCAN+U can choose the wrong magnetic order, or give one to a crystal that really has none."], "caution": "Some of these results are doubtful; see the notes after them.", "values": {"refractive_index_at_long_wavelengths": 1.64, "electronic_permittivity": 2.7, "refractive_index_at_589_nm": 1.66, "refractive_index_at_589_nm_by_polarisation": {"across c": 1.67, "along c": 1.65}, "birefringence_at_long_wavelengths": 0.019, "birefringence_at_589_nm": 0.02, "abbe_number": 59, "onset_of_direct_absorption_at_1_per_μm_eV": 6.22, "onset_above_band_gap_eV": 1.4, "onset_of_direct_absorption_at_10_per_μm_eV": 7.71, "direct_absorption_at_589_nm_per_μm": 0, "efficiency_of_an_ideal_solar_cell_0.5_μm_thick_by_direct_absorption_percent": 0.0}, "structure": {"cell": {"a": 6.736, "c": 12.21}, "sites": [["Li", "2c", "1/3", "2/3", 0.25], ["Ca", "2b", 0, 0, 0], ["Ce", "2d", "2/3", "1/3", 0.25], ["Cl", "12i", 0.0199, 0.3486, 0.1273]], "relaxed_in": "r²SCAN+U (U = 1 eV on Ce)", "starting_structure": "a calculated one from the Alexandria database"}, "ground_state": {"method": "r²SCAN+U", "program": "dft", "energy_above_hull_meV_per_atom": 44, "magnetic_order": "ferromagnetic", "kind_of_order_is_decided_in_this_method": false}, "notes_on_the_results": {"notes": ["Every transition is moved up by 2.67 eV, which makes the least direct gap 4.81 eV, as in HSE06. That is also its band gap.", "The transition across r²SCAN+U's least direct gap, at M, is forbidden or nearly so: its Kane energy 2|p|²/m is under 0.01 eV. No transition at that point up to 3.0 eV higher has a mean Kane energy of 1 eV.", "Direct absorption that is under 1 per μm, but can still matter in a thick piece, begins at the least direct gap of 4.81 eV.", "Some polarisation reaches 1 per μm at 6.21 eV, and at 6.40 eV all of them do, a spread of 0.19 eV. By axis, it is first reached at 6.21 eV across c and 6.40 eV along c.", "Up to 12 eV, the mean ε₂, smoothed by 0.1 eV, has peaks of 0.21 at 6.5 eV, 3.0 at 9.0 eV, 3.7 at 10.4 eV and 4.1 at 11.8 eV.", "The shift exceeds the gap that it corrects, so the strength of the absorption near the edge is uncertain. Where that absorption is strong, the index is uncertain too, even at long wavelengths. In a magnet one shift for all transitions is crude, and those within an ion's own shell, which colour many such crystals, are missing. r²SCAN+U misplaces the f levels of Ce, so the transitions from or to them are unreliable.", "The remaining notes are on the crystal's structure and ground state.", "The magnetic order is undecided, since the lowest states are too close to rank with confidence."]}, "run_times": {"this_property": ["HSE06 single point with band energies (18 atoms, 18 k-points, bands at 2 k-points, spin-polarised): 3.0 min on 16 vCPUs (Intel Xeon).", "r²SCAN+U single point with independent-particle optics, 2 runs (18 atoms, 108 k-points, spin-polarised): 48 s (1 k-point for the optics, 67 empty bands) and 13 min (120 empty bands, k·p interpolation between the k-points) on 16 vCPUs (Intel Xeon).", "Together these used 4.4 vCPU-hours."]}}